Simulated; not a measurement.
{"formula": "YBi2InO6", "space_group": "P2_1/c", "property": "spin–orbit splittings at the band edges", "method": {"name": "r²SCAN with spin–orbit coupling", "program": "dft", "known_error": "In our tests on 11 semiconductors with no atom heavier than tellurium, r²SCAN's split-off energies were typically 5% under the measured ones (in Carrier and Wei, arXiv:cond-mat/0403409), while its gaps are usually too narrow, and its spin splittings have had only one test against measurement (Sakano et al., arXiv:1205.3005)."}, "notes": ["The bands, and so the gap, were made self-consistent with spin–orbit coupling, with no atom moved.", "The crystal has an inversion, which with time reversal keeps every level twofold, so no band's spins are split.", "Coordinates of k are in the reciprocal axes of the conventional cell.", "The remaining notes are on the crystal's structure and ground state.", "With spin–orbit coupling a gap in r²SCAN is usually too narrow, so it needn't be nearer the real one than the gap without."], "structure": {"cell": {"a": 5.666, "b": 6.14, "c": 10.007, "beta": 124.36}, "sites": [["Y", "2a", 0, 0, 0], ["Bi", "4e", 0.2351, 0.0351, 0.7475], ["In", "2d", 0.5, 0, 0.5], ["O", "4e", 0.1117, 0.1774, 0.4399], ["O", "4e", 0.2729, 0.6872, 0.4354], ["O", "4e", 0.3957, 0.0491, 0.2554]], "relaxed_in": "r²SCAN", "starting_structure": "a calculated one from the Alexandria database"}, "values": {"r²SCAN_gap_without_the_coupling_eV": 3.35, "r²SCAN_gap_with_the_coupling_eV": 2.96, "valence_top_at": "near k = (0.4, 0, −0.02)", "conduction_bottom_at": "Γ", "valence_spin_splitting_meV": 0, "valence_spin_splitting_coefficient_α_eV_Å": 0, "conduction_spin_splitting_meV": 0, "conduction_spin_splitting_coefficient_α_eV_Å": 0}, "ground_state": {"method": "r²SCAN", "program": "dft", "energy_above_hull_meV_per_atom": 57, "magnetic_order": "none"}, "notes_on_the_results": {"notes": ["Without the coupling, neither edge is a threefold level that lies clear of the other bands, so no split-off energy is given.", "The remaining notes are on the crystal's structure and ground state.", "Without spin–orbit coupling, a wide gap in r²SCAN of an oxide of Bi is typically within about 10% of the measured edge of absorption."]}, "run_times": {"this_property": ["r²SCAN+SOC single point with band energies (20 atoms, 36 k-points, with a search for the band edges over many further k-points): 19 s on 16 vCPUs (AMD EPYC)."]}}